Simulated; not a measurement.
{"formula": "TiVRu2", "space_group": "Fm-3m", "property": "magnetocrystalline anisotropy and orbital moments", "method": {"name": "r²SCAN with spin–orbit coupling, in the projected form, by second variation, summed by tetrahedra", "program": "dft", "known_error": "On 20 ferromagnetic metals in our tests, given their measured structures and orders, it had the measured easy direction for 16 and the anisotropy constant within a factor of two for 10, but another order can reverse its sign. r²SCAN has no unique form for spins that can tilt. On 60 random magnets with small cells, in the DFT code but with smearing, older PAW data and coarser k-meshes, the spin–orbit part in its multicollinear form, which we trust less, differed from the projected form's by a median of 21%, and had the other sign for 6. In the projected form, second variation came within 10% of self-consistent runs for 56 of the 58 of those that had both."}, "notes": ["The anisotropy is for 0 K, and includes the dipolar energy. We haven't tested the orbital moments against measurements.", "The remaining notes are on the crystal's structure and ground state.", "r²SCAN can give a metal moments that are too large, or that the real one lacks, and can choose the wrong order."], "caution": "The crystal's structure or ground state is in some doubt; see the notes after the results.", "values": {"anisotropy_constant_MJ_per_m3": 0.66, "anisotropy_energy_meV_per_magnetic_atom": 0.23, "easy_axis": "c", "direction_is_clear_of_the_k_point_error": true, "orbital_moments_μB": {"spins along c": {"Ti": 0.004, "V": 0.002}, "spins along a": {"Ti": 0.004, "V": -0.007}}}, "structure": {"cell": {"a": 6.056}, "sites": [["Ti", "4a", 0, 0, 0], ["V", "4b", 0.5, 0.5, 0.5], ["Ru", "8c", 0.25, 0.25, 0.25]], "relaxed_in": "r²SCAN", "starting_structure": "a calculated one from the Materials Project"}, "ground_state": {"method": "r²SCAN", "program": "dft", "energy_above_hull_meV_per_atom": 38, "magnetic_order": "antiferromagnetic"}, "notes_on_the_results": {"notes": ["In the calculated order, spins are opposed in 2/3 of the V–V pairs at 4.28 Å and in none at 6.06 Å. The real crystal's pattern can be another.", "Spin–orbit coupling is added to the collinear state by second variation. In r²SCAN the spin moments within atomic spheres are Ti ±0.05, V ±0.71 μB.", "The easy axis is c. Spins at right angles to it, along a, cost 0.229 meV per magnetic atom more, so K = 0.66 MJ/m³, to within about 0.05 from the k-points and how they are summed. The order has less symmetry than the crystal, and this is for the domain whose spins are reversed by the shortest step along [011] and kept by that along [110].", "In meV per magnetic atom, the energy along a less that along c is made of +0.235 from spin–orbit coupling in second variation with smearing, −0.003 from removing the smearing and −0.003 from the dipolar fields between the atoms (without a sample's shape). Half the change in each element's spin–orbit energy is Ti +0.004, V −0.055, Ru +0.282. That splits what two elements cause together equally between them, and would add up to the first part if second order were exact.", "Orbital moments are means over a site's atoms, projected on orthogonalised (Löwdin) atomic orbitals, in second variation, and positive where parallel to the atom's spin.", "The dipolar part is summed over the spin density of the run without spin–orbit coupling. It leaves out each atom's field on itself, taking an atom to be all the points that lie nearest to it.", "In its projected form, r²SCAN sees the spin density only along the direction that is being tested, so a tilt of the spins away from that direction has no exchange field.", "The finest k-mesh has 3,456 points. The directions' energies are summed on it by tetrahedra, which have no smearing but converge more slowly with the k-mesh. The density, the spin and orbital moments and the elements' shares have a Gaussian smearing of 0.1 eV. The PAW data and the cutoff, of 495 eV, are the defaults of the DFT code.", "The remaining notes are on the crystal's structure and ground state.", "In its magnetic order, a distortion strains the crystal by up to 0.4%, which is averaged out in the structure that is given."]}, "run_times": {"this_property": ["r²SCAN single point (8 atoms, 432 k-points, spin-polarised): 18 s on 4 vCPUs (Intel Xeon).", "NumPy and SciPy, dipolar sum over the spin density: 3 s on 4 vCPUs (Intel Xeon).", "r²SCAN single point with force-theorem magnetic anisotropy, continued from the converged state (8 atoms, 432 k-points, 3,456-point k-mesh for the non-self-consistent bands, spin-polarised): 2.5 min on 4 vCPUs (Intel Xeon).", "Together these used 11 vCPU-minutes."]}}